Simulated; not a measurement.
{"formula": "Sr5Fe5O14", "space_group": "Pmmm", "property": "relaxed structure and formation energy", "method": {"name": "r²SCAN+U (U = 2.5 eV on Fe)", "program": "dft", "known_error": "On oxides and halides with a U in our tests, it missed measured formation enthalpies by 0.03 eV per atom and volumes by 1% on average. Its competing phases and elements may have used any of our builds. Put on one zero, their energies agreed within 0.13 meV per atom in nine of ten, but about one magnetic run in fifty ended in another state."}, "notes": ["A learned potential took the relaxation's first steps, and DFT finished it. No distortion of lower symmetry was looked for, except any that an order of spins or orbitals brings, so the crystal may be unstable against one.", "The hull is built from a list of measured and predicted phases of these elements, in the same method. Most of those were relaxed by a learned potential and then loosely by DFT, which in a few left the potential's cell as it was.", "The energies of the metals with a U, and of O₂, F₂ and Cl₂, each have a shift that is fitted to measured formation enthalpies.", "The states at the Fermi level are averaged over about 0.1 eV.", "A label such as Sr1 counts that element's sites, in the structure's order.", "The formation energy is relative to fcc Sr (ferromagnetic in r²SCAN, unlike the real metal; the moments lower that metal by about 8 meV per Sr atom), Fe's fitted energy and O₂'s fitted energy.", "Our list of phases has no other structure of this formula, so none was compared.", "The relaxed crystal is itself among the listed phases, one from the Materials Project.", "r²SCAN+U can choose the wrong magnetic order, or give one to a crystal that really has none."], "caution": "Some of these results are doubtful; see the notes after them.", "values": {"formation_energy_eV_per_atom": -2.291, "energy_above_hull_meV_per_atom": 20, "band_gap_eV": 0.0, "states_at_fermi_level_per_eV_per_atom": 0.07, "unenhanced_sommerfeld_coefficient_mJ_per_K2_per_mol_of_atoms": 0.17, "density_g_per_cm3": 5.43, "volume_Å3_per_atom": 12.0, "magnetic_order": "ferrimagnetic", "kind_of_order_is_decided_in_this_method": true, "net_moment_μB_per_formula_unit": 3.54, "dimensions_of_bonding": 3, "is_polar": false, "nearest_neighbours_Å": {"Fe–O": 1.84, "Sr–O": 2.62}, "neighbours": {"Sr1": "10 O at 2.62 to 2.66 Å", "Sr2": "12 O at 2.69 to 3.03 Å [SrO₁₂ cuboctahedron]", "Sr3": "11 O at 2.67 to 2.76 Å", "Fe1": "4 O at 1.84 Å [FeO₄ square]", "Fe2, Fe3, Fe4 and Fe6": "6 O at 1.90 to 2.04 Å [FeO₆ octahedron, angles 86 to 94°]", "Fe5": "5 O (1 at 1.87, 2 at 1.88 and 2 at 1.95 Å) [FeO₅ square pyramid]", "O1, O2, O3, O4, O5, O7, O8, O9, O10, O11, O12 and O13": "2 Fe at 1.84 to 2.04 Å (170 to 180° apart) and 4 Sr at 2.64 to 2.83 Å", "O6": "2 Fe at 1.95 Å (156° apart) and 4 Sr (2 at 2.62 and 2 at 3.03 Å)"}, "shortest_distances_of_other_pairs_Å": {"Sr–Fe": 3.28, "Sr–Sr": 3.64, "Fe–Fe": 3.81}, "lowest_mixture_of_other_formulas": [{"formula": "Sr4Fe4O11", "space_group": "Cmmm", "share_of_atoms": 0.792, "formation_energy_eV_per_atom": -2.33, "structure_is_from": "the Materials Project"}, {"formula": "SrFeO3", "space_group": "Pm-3m", "share_of_atoms": 0.208, "formation_energy_eV_per_atom": -2.236, "structure_is_from": "the Materials Project"}], "energy_above_that_mixture_meV_per_atom": 20}, "structure": {"cell": {"a": 3.816, "b": 7.755, "c": 19.467}, "sites": [["Sr", "2m", 0, 0.2344, 0], ["Sr", "4u", 0, 0.2447, 0.2008], ["Sr", "4u", 0, 0.2566, 0.3979], ["Fe", "1d", 0.5, 0, 0.5], ["Fe", "1h", 0.5, 0.5, 0.5], ["Fe", "2s", 0.5, 0, 0.1003], ["Fe", "2s", 0.5, 0, 0.3008], ["Fe", "2t", 0.5, 0.5, 0.104], ["Fe", "2t", 0.5, 0.5, 0.2996], ["O", "1b", 0.5, 0, 0], ["O", "1g", 0, 0.5, 0.5], ["O", "2p", 0.5, 0.2372, 0.5], ["O", "2q", 0, 0, 0.0998], ["O", "2q", 0, 0, 0.3014], ["O", "2r", 0, 0.5, 0.0832], ["O", "2r", 0, 0.5, 0.3007], ["O", "2s", 0.5, 0, 0.198], ["O", "2s", 0.5, 0, 0.4055], ["O", "2t", 0.5, 0.5, 0.1999], ["O", "2t", 0.5, 0.5, 0.4018], ["O", "4v", 0.5, 0.2507, 0.3003], ["O", "4v", 0.5, 0.2592, 0.0939]], "relaxed_in": "r²SCAN+U (U = 2.5 eV on Fe)", "before_relaxation": {"source": "a calculated one from the Materials Project", "space_group": "Pmmm", "cell": {"a": 3.881, "b": 7.892, "c": 19.721}, "sites": [["Sr", "2m", 0, 0.2342, 0], ["Sr", "4u", 0, 0.2422, 0.202], ["Sr", "4u", 0, 0.2582, 0.3975], ["Fe", "1d", 0.5, 0, 0.5], ["Fe", "1h", 0.5, 0.5, 0.5], ["Fe", "2s", 0.5, 0, 0.0997], ["Fe", "2s", 0.5, 0, 0.302], ["Fe", "2t", 0.5, 0.5, 0.105], ["Fe", "2t", 0.5, 0.5, 0.3005], ["O", "1b", 0.5, 0, 0], ["O", "1g", 0, 0.5, 0.5], ["O", "2p", 0.5, 0.2371, 0.5], ["O", "2q", 0, 0, 0.1004], ["O", "2q", 0, 0, 0.3007], ["O", "2r", 0, 0.5, 0.0828], ["O", "2r", 0, 0.5, 0.3006], ["O", "2s", 0.5, 0, 0.1976], ["O", "2s", 0.5, 0, 0.4055], ["O", "2t", 0.5, 0.5, 0.2006], ["O", "2t", 0.5, 0.5, 0.3995], ["O", "4v", 0.5, 0.2479, 0.2999], ["O", "4v", 0.5, 0.2599, 0.0933]]}}, "notes_on_the_results": {"notes": ["Through its 10 O, Sr1 shares faces with 5 Sr and 4 Fe, edges with 1 Sr and 4 Fe, and corners with 10 Sr. Through its 12 O, Sr2 shares faces with 6 Sr and 8 Fe, and corners with 12 Sr. Through its 11 O, Sr3 shares faces with 6 Sr and 6 Fe, edges with 2 Fe, and corners with 11 Sr. Through its 4 O, Fe1 shares edges with 8 Sr, and corners with 4 Fe (Fe–O–Fe 180°). Through their 6 O, Fe2 to Fe4 and Fe6 each share faces with 8 Sr, and corners with 6 Fe (Fe–O–Fe 170 to 180°). Through its 5 O, Fe5 shares faces with 4 Sr, edges with 4 Sr, and corners with 5 Fe (Fe–O–Fe 156 to 180°).", "Occupations of the d shells' natural orbitals, out of 1 for each spin, with U = 2.5 eV on Fe: Fe1, majority 1.00 × 3, 0.94, 0.61 and minority 0.89, 0.32, 0.16, 0.12 × 2; Fe2, majority 1.00 × 3, 0.95, 0.85 and minority 0.30, 0.25, 0.17, 0.15, 0.14; Fe3, majority 1.00 × 3, 0.93, 0.88 and minority 0.31, 0.25, 0.16, 0.15, 0.14; Fe4, majority 1.00 × 3, 0.96, 0.87 and minority 0.28, 0.27, 0.16, 0.14 × 2. Other sites are left out.", "The electrons with a U may settle in several states, and this is the lowest that a search found in this cell.", "The crystal comes out as a metal with its U, which suits insulators: a U favours moments, and an order of charges or orbitals that would open a gap can be missed."]}, "run_times": {"relaxation_and_ground_state": ["The learned potential PET-OMat, first guess at the structure, which DFT may not use (48 atoms): 11 s on 4 vCPUs (AMD EPYC).", "r²SCAN+U single point, 3 runs (48 atoms, 18 k-points, spin-polarised): 39 s to 3.4 min each on 4 vCPUs, summing to 5.1 min.", "r²SCAN+U single point, 68 runs (spin-polarised): from 9 s (48 atoms, 15 k-points, light settings) to 4.0 min (96 atoms, 80 k-points) on 16 vCPUs (AMD EPYC), summing to 83 min.", "r²SCAN+U single point (48 atoms, 160 k-points, spin-polarised): 6 s on one H100 GPU.", "r²SCAN+U search for the lowest filling of the orbitals, 2 runs (48 atoms, 8 k-points, spin-polarised, light settings): 75 s to 9.8 min each on 4 vCPUs (Intel Xeon).", "r²SCAN+U relaxation, 8 runs (spin-polarised): from 85 s (48 atoms, 64 k-points, 6 steps) to 5.7 min (96 atoms, 40 k-points, 6 steps) on 16 vCPUs, summing to 23 min.", "r²SCAN+U single point (48 atoms, 56 k-points, light settings): 83 s on 16 vCPUs (AMD EPYC).", "r²SCAN+U single point with band energies (48 atoms, 160 k-points, bands at 110 k-points, spin-polarised): 2.0 min on 16 vCPUs (AMD EPYC).", "Together these used 30 vCPU-hours and 6 s of an H100."]}}